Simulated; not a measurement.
{"formula": "C3HClS3", "space_group": "P2_1/c", "property": "refractive index and optical absorption", "method": {"name": "r²SCAN+rVV10 by independent particles, moved to HSE06's gap, without excitons, local fields, phonons or spin–orbit coupling", "program": "dft", "known_error": "In our tests on three crystals of molecules or rare-gas atoms the refractive index was 6 to 9% too high, partly because their relaxed cells are denser than the measured ones."}, "notes": ["Local fields, which are strong in a molecule or a molecular ion, would lower the index most along its bonds, and can halve the birefringence.", "The onsets rest on HSE06's gap, which is too narrow in such crystals, and leave out excitons, which lower a real edge and so take back much of that error, or reverse it. In our two tests, that gap lay 0.3 and 0.4 eV above the measured edge of absorption.", "Coordinates of k are in the reciprocal axes of the conventional cell.", "The remaining notes are on the crystal's structure and ground state.", "In a crystal of molecules, the gap in r²SCAN+rVV10 was typically 35 to 45% narrower than by G₀W₀ in our tests."], "structure": {"cell": {"a": 3.94, "b": 10.646, "c": 13.51, "beta": 96.09}, "sites": [["C", "4e", 0.1101, 0.1516, 0.3932], ["C", "4e", 0.1176, 0.2046, 0.4838], ["C", "4e", 0.2068, 0.6353, 0.6353], ["H", "4e", 0.2196, 0.0617, 0.3771], ["S", "4e", 0.0768, 0.6499, 0.509], ["S", "4e", 0.0904, 0.7372, 0.2038], ["S", "4e", 0.415, 0.5115, 0.6844], ["Cl", "4e", 0.3035, 0.1385, 0.5921]], "relaxed_in": "r²SCAN+rVV10", "starting_structure": "a measured one from the Crystallography Open Database"}, "values": {"refractive_index_at_long_wavelengths": 2.12, "electronic_permittivity": 4.49, "refractive_index_at_589_nm": 2.26, "refractive_index_at_589_nm_by_polarisation": {"at 21° from a": 1.87, "along b": 2.41, "at 27° from c": 2.47}, "birefringence_at_long_wavelengths": 0.489, "birefringence_at_589_nm": 0.593, "abbe_number": 8.4, "onset_of_direct_absorption_at_1_per_μm_eV": 3.08, "onset_above_band_gap_eV": 0.06, "onset_of_direct_absorption_at_10_per_μm_eV": 3.2, "direct_absorption_at_589_nm_per_μm": 0, "efficiency_of_an_ideal_solar_cell_0.5_μm_thick_by_direct_absorption_percent": 3.7}, "ground_state": {"method": "r²SCAN+rVV10", "program": "dft", "energy_above_hull_meV_per_atom": 301, "magnetic_order": "none"}, "notes_on_the_results": {"notes": ["Every transition is moved up by 0.65 eV, which makes the least direct gap 3.03 eV, as in HSE06. That is also its band gap, to within 0.02 eV.", "The transition across r²SCAN+rVV10's least direct gap, at the zone-boundary point k = (0.5, 0, 0), is forbidden or nearly so: its Kane energy 2|p|²/m is under 0.01 eV. The first transition at that point whose mean Kane energy is 1 eV or more lies 0.15 eV higher.", "Some polarisation reaches 1 per μm at 3.07 eV, and at 3.27 eV all of them do, a spread of 0.19 eV. The first polarisation lies at 20° from c and the last at 28° from a, 76° apart.", "Up to 10 eV, the mean ε₂, smoothed by 0.1 eV, has peaks of 6.4 at 3.5 eV, 3.0 at 4.6 eV, 3.8 at 5.7 eV and 3.9 at 6.9 eV.", "Sunlight (AM1.5G) offers 1.7 mA/cm² above the band gap of 3.02 eV, of which a film 500 nm thick on a mirror, with no reflection at its front, absorbs 1.5. With only the radiative loss of a perfect absorber with that gap, a film's efficiency would be 3.7%.", "The remaining notes are on the crystal's structure and ground state.", "Its volume ends 6% smaller than in the measured structure from which it began. The calculation leaves out thermal and zero-point expansion."]}, "run_times": {"this_property": ["HSE06 single point with band energies (32 atoms, 24 k-points, bands at 5 k-points): 19 s on 32 vCPUs (AMD EPYC).", "r²SCAN+rVV10 single point with independent-particle optics (32 atoms, 32 k-points, 188 bands, k·p interpolation between the k-points): 23 s on 16 vCPUs (AMD EPYC).", "r²SCAN+rVV10 single point with independent-particle optics (32 atoms, 32 k-points, 1 k-point for the optics, 49 empty bands): 16 s on 16 vCPUs (AMD EPYC).", "Together these used 21 vCPU-minutes."]}}